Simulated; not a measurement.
{"title": "H₂(g) + Cl* → H* + HCl(g), at a surface Ge atom on Cl-covered Ge(001)-2×1", "sort": "exchange with a surface group", "process": "epitaxy on Ge from the vapour, or its doping, pretreatment or contamination", "equation": "H₂(g) + Cl* → H* + HCl(g)", "surface": "Cl-covered Ge(001)-2×1: rows of dimers, eight to a cell. Each dangling bond bears Cl. The site is a surface Ge atom. In the equation, * marks a group on the surface.", "molecules": ["hydrogen"], "series": [{"series": "exchange with a surface group, as the crystal changes (reaction: H₂(g) + Cl* → H* + HCl(g); face: (001)-2×1; cover of the other sites: Cl)", "what_changes": "the crystal", "here": "Ge, at a surface Ge atom"}, {"series": "exchange with a surface group, as the reaction changes (crystal: Ge; face: (001)-2×1; cover of the other sites: Cl; at a surface Ge atom)", "what_changes": "the reaction", "here": "H₂(g) + Cl* → H* + HCl(g)"}, {"series": "exchange with a surface group, as the face changes (reaction: H₂(g) + Cl* → H* + HCl(g); crystal: Ge; cover of the other sites: Cl; at a surface Ge atom)", "what_changes": "the face", "here": "(001)-2×1"}, {"series": "exchange with a surface group, as the site's atoms change (reaction: H₂(g) + Cl* → H* + HCl(g); crystal: Ge; face: (001)-2×1; cover of the other sites: Cl)", "what_changes": "the site's atoms", "here": "at a surface Ge atom"}], "method": {"slab": "The slab has 7 atomic layers, and was built at the bulk's r²SCAN+rVV10 lattice constants. Its lowest two layers are held, as is the underside's ending of H. The top's reconstruction and cover were chosen, and weren't tested against others. For this record DFT relaxed all but the 64 held atoms of the slab's 160 (Ge₁₁₂H₃₂Cl₁₆), in a periodic cell of 16.00 by 16.00 Å at 90° (2.56 nm²) that is 27.5 Å high.", "dft": "Plane-wave PAW DFT in our DFT code, with a cutoff of 510 eV (around which the plane waves fade out), the single k-point (0.25, 0.25), Gaussian smearing of 0.02 eV and a dipole correction. Each gas is one molecule in a box, at the same cutoff. Structures were converged on r²SCAN+rVV10's own forces, to 0.03 eV/Å unless a doubt says otherwise, by our optimiser, in which a learned potential only chooses the next point. Each energy is then a single point with a search for lower electronic states, magnetic ones included. The values in HSE06-D3(BJ), rev-vdW-DF2, RPBE and ωB97M-V are such single points on r²SCAN+rVV10's structures, and not those methods' own minima or saddles. RPBE has no dispersion term, so can put a state that dispersion binds, as it does a large adsorbed molecule, far too high.", "search": "Paths were searched with the potential PET-MAD (PET-MAD-S 1.6, learned from r²SCAN without spin), with D3(BJ) added. From 1 choice of reacting atoms it relaxed 112 poses with the bonds half made, tried to climb from 16 of them to saddles, and drove the bonds from 10 other starts, and found 26 paths, repeats included. One of the lowest paths was then tried in DFT. Each saddle has a negative curvature in DFT, and was followed down on both sides. A lower path, or another reaction altogether, may exist. Any barrier between the gas and the path's start wasn't searched for in DFT.", "clusters": "A value “on a cluster” is the slab's in ωB97M-V, plus the named method's less ωB97M-V's on H11ClGe4, which is cut from each structure around the reacting atoms, with H on its 9 cut bonds. A gas is its own cluster. Those runs are our DFT code's, all-electron and scalar-relativistic, with the functionals in x2c-TZVPPall with added diffuse functions, and with no counterpoise correction. CCSD(T) is on restricted Hartree–Fock orbitals, with a frozen core and frozen natural orbitals, in x2c-TZVPPall, and MP2 adds the step to x2c-QZVPPall with diffuse functions, without extrapolating. Whatever the cluster leaves out, such as most of a molecule's binding by dispersion, stays the hybrid's. As a test of the cut, the change from r²SCAN+rVV10 to ωB97M-V in the barrier differs by 0.03 eV between cluster and slab, or 2% of that value.", "zero_point_terms": "They are harmonic, from the vibrations of 7 atoms at and around the reacting bonds, with all the others held. Each is for r²SCAN+rVV10's own states, and needn't suit a method whose value is between others.", "warnings": "The optimiser's points go through the program's interface for dynamics, which can warn of a trajectory's energy whenever the search jumps to an unrelated structure. A real change of electronic state at a given structure shows against its single point, and is then listed as a doubt."}, "known_errors": ["This sort of step hasn't been checked against measurements. Where 17 of our saddles' energies from the gas were set against experiments, mostly for small molecules on silicon and metals, r²SCAN+rVV10 was off by 0.38 eV on average (70% of their mean size), and too low in 16. On the same structures the error was 0.30 eV (55%) in rev-vdW-DF2, 0.28 eV (51%) in RPBE.", "In 94 random steps of this kind, a second search with two to four times the tries found a path more than 0.1 eV lower, or one with no barrier, in 6, where barriers averaged 1.0 eV. Six slower ones hadn't ended, and neither search can find a mechanism that wasn't among its routes.", "On our structures, mostly of non-metals, VASP's single points repeated 133 of r²SCAN+rVV10's barriers to 0.008 eV on average (1% of their mean size), and 159 reaction energies to 0.012 eV (1%). A finer k-mesh moved such values by under 0.01 eV on average (under 1%), and by 0.17 eV at most.", "Energies are electronic ones, extrapolated to no smearing, with no zero-point, thermal or entropy terms and no spin–orbit coupling. They hold for this slab and coverage, and the slab's size wasn't varied for this case."], "reacting_bonds": {"site_and_mechanism": "the two bonds swap partners", "bonds_to_form": ["H161–Ge11", "H162–Cl159"], "bonds_to_break": ["H161–H162", "Ge11–Cl159"]}, "outcome": "One saddle was found on the path.", "values": [{"quantity": "barrier", "definition": "The energy of the saddle less that of the path's start.", "eV": {"r²SCAN+rVV10": 1.69, "CCSD(T) on a cluster": 1.87, "HSE06-D3(BJ)": 1.72, "rev-vdW-DF2": 1.63, "RPBE": 2.05, "ωB97M-V": 1.77}, "agreement": "The slab's 4 methods with dispersion span 0.14 eV, or 8% of r²SCAN+rVV10's value.", "zero_point_term_to_add_eV": {"r²SCAN+rVV10": 0.04}}, {"quantity": "saddle's energy from the gas", "definition": "The energy of the saddle less that of the reactants apart. It's negative where the saddle lies below the gas's level.", "eV": {"r²SCAN+rVV10": 1.66, "CCSD(T) on a cluster": 1.83, "HSE06-D3(BJ)": 1.67, "rev-vdW-DF2": 1.59, "RPBE": 2.06, "ωB97M-V": 1.73}, "agreement": "The slab's 4 methods with dispersion agree on the sign, and span 0.14 eV, or 8% of r²SCAN+rVV10's value. RPBE, without dispersion, has the same sign as r²SCAN+rVV10.", "zero_point_term_to_add_eV": {"r²SCAN+rVV10": 0.08}}, {"quantity": "reverse barrier", "definition": "The energy of the saddle less that of the path's end.", "eV": {"r²SCAN+rVV10": 1.24, "CCSD(T) on a cluster": 1.54, "HSE06-D3(BJ)": 1.28, "rev-vdW-DF2": 1.09, "RPBE": 1.17, "ωB97M-V": 1.42}, "agreement": "The slab's 4 methods with dispersion span 0.33 eV, or 27% of r²SCAN+rVV10's value.", "zero_point_term_to_add_eV": {"r²SCAN+rVV10": -0.05}}, {"quantity": "adsorption energy", "definition": "The energy of the path's start less that of the reactants apart. It's negative where the gas binds, before it reacts. Only places near the reacting sites were searched.", "eV": {"r²SCAN+rVV10": -0.03, "CCSD(T) on a cluster": -0.04, "HSE06-D3(BJ)": -0.05, "rev-vdW-DF2": -0.03, "RPBE": 0.02, "ωB97M-V": -0.04}, "agreement": "The slab's 4 methods with dispersion agree on the sign, and span 0.02 eV.", "zero_point_term_to_add_eV": {"r²SCAN+rVV10": 0.03}}, {"quantity": "reaction energy", "definition": "The energy of the products apart less that of the reactants apart. It's negative where the step releases energy. The surface after was relaxed from this path's end, and may not be in its lowest form.", "eV": {"r²SCAN+rVV10": 0.55, "CCSD(T) on a cluster": 0.43, "HSE06-D3(BJ)": 0.52, "rev-vdW-DF2": 0.58, "RPBE": 0.34, "ωB97M-V": 0.45}, "agreement": "The slab's 4 methods with dispersion agree on the sign, and span 0.13 eV, or 24% of r²SCAN+rVV10's value. RPBE, without dispersion, has the same sign as r²SCAN+rVV10.", "zero_point_term_to_add_eV": {"r²SCAN+rVV10": 0.07}}, {"quantity": "reaction energy before anything leaves", "definition": "The energy of the path's end less that of the reactants apart.", "eV": {"r²SCAN+rVV10": 0.42, "CCSD(T) on a cluster": 0.29, "HSE06-D3(BJ)": 0.39, "rev-vdW-DF2": 0.5, "RPBE": 0.89, "ωB97M-V": 0.31}, "agreement": "The slab's 4 methods with dispersion agree on the sign, and span 0.19 eV, or 45% of r²SCAN+rVV10's value. RPBE, without dispersion, has the same sign as r²SCAN+rVV10.", "zero_point_term_to_add_eV": {"r²SCAN+rVV10": 0.12}}, {"quantity": "desorption energy of what leaves", "definition": "The energy of the products apart less that of the path's end. It includes the surface's relaxation afterwards, and no barrier to it was searched for.", "eV": {"r²SCAN+rVV10": 0.13, "CCSD(T) on a cluster": 0.13, "HSE06-D3(BJ)": 0.13, "rev-vdW-DF2": 0.07, "RPBE": -0.55, "ωB97M-V": 0.14}, "agreement": "The slab's 4 methods with dispersion agree on the sign, and span 0.07 eV, or 54% of r²SCAN+rVV10's value. RPBE, without dispersion, has the opposite sign to r²SCAN+rVV10.", "zero_point_term_to_add_eV": {"r²SCAN+rVV10": -0.05}}], "rate_constants": {"about": "log₁₀ of rates in s⁻¹ over one saddle at one site, by harmonic transition-state theory. Each takes its method's energies, and r²SCAN+rVV10's quantum vibrations of the atoms that the zero-point terms cover, with those under 50 cm⁻¹ raised to that. The spread is that of the methods with dispersion. It isn't the whole error, since tunnelling, other paths, anharmonic motion and the other atoms' entropy are left out. None is given where a barrier is too low for the theory, or from a molecule that the method binds by under 3kT. They haven't been checked against measurements, and aren't rates of growth or etching.", "tables": [{"of": "From the gas over the saddle. It's for a free site and an ideal gas at 1 Torr, and holds while adsorbed molecules mostly desorb again. None is given where they would mostly fill the site.", "rates": [{"celsius": 300, "log10_per_second": {"r²SCAN+rVV10": -10.7, "CCSD(T) on a cluster": -12.1, "HSE06-D3(BJ)": -10.7, "rev-vdW-DF2": -10.1, "RPBE": -14.2, "ωB97M-V": -11.3}, "spread_in_decades": 2.0}, {"celsius": 400, "log10_per_second": {"r²SCAN+rVV10": -8.4, "CCSD(T) on a cluster": -9.7, "HSE06-D3(BJ)": -8.5, "rev-vdW-DF2": -8.0, "RPBE": -11.5, "ωB97M-V": -8.9}, "spread_in_decades": 1.7}, {"celsius": 500, "log10_per_second": {"r²SCAN+rVV10": -6.8, "CCSD(T) on a cluster": -7.9, "HSE06-D3(BJ)": -6.8, "rev-vdW-DF2": -6.4, "RPBE": -9.4, "ωB97M-V": -7.2}, "spread_in_decades": 1.5}]}]}, "states": {"about": "All of these are r²SCAN+rVV10's, unless a key names another method. An atom's number is its place in the cell, and a bonded neighbour is any atom within about 1.3 times the sum of the covalent radii, which at a saddle can be a mere contact. Energies count from the surface before the step, with any arriving gas far away. An imaginary wavenumber is from DFT's curvature along a direction that the optimiser's model gave, so its size is a lower limit. Stiff vibrations are the harmonic ones above 1300 cm⁻¹, of the atoms around the reacting bonds alone. Bader's charges are left out where their basins were doubtful, and on a slab with covalent bonds between like atoms, where their signs can mislead. Löwdin's are on another scale, and are too positive by the electrons that their orbitals miss, as their mean shows. A slab's gap and edges are those of the whole thin slab at its k-points, surface states and underside included, so they aren't the material's own. Those points omit Γ, so they can overstate even the slab's gap, and serve only to compare states. Where a molecule has no bound empty level, its LUMO is a state of its box. The dipole is the whole cell's, and is positive where its positive end is on top.", "in_order": [{"state": "the surface before the step", "is": "a minimum", "lengths_Å": {"Ge11–Cl159": 2.15}, "bonded_neighbours_Å": {"Ge11": "Cl159 2.15, Ge23 2.45, Ge27 2.45, Ge12 2.52", "Cl159": "Ge11 2.15"}, "loewdin_charges_e": {"Ge11": 0.32, "Cl159": -0.19, "mean of all atoms": 0.03}, "gap_eV": {"r²SCAN+rVV10": 1.75, "HSE06-D3(BJ)": 2.15}, "band_edges_from_the_vacuum_eV": {"r²SCAN+rVV10": {"highest_filled": -6.6, "lowest_empty": -4.85}, "HSE06-D3(BJ)": {"highest_filled": -6.86, "lowest_empty": -4.71}}, "dipole_e_Å": -2.05}, {"state": "the arriving gas", "is": "a molecule of H₂", "lengths_Å": {"H161–H162": 0.74}, "stiff_vibrations_per_cm": [4431], "bonded_neighbours_Å": {"H161": "H162 0.74", "H162": "H161 0.74"}, "loewdin_charges_e": {"H161": 0.04, "H162": 0.04, "mean of all atoms": 0.04}, "homo_lumo_gap_eV": {"r²SCAN+rVV10": 10.91, "HSE06-D3(BJ)": 11.48}}, {"state": "the path's start", "is": "a minimum", "energy_eV": -0.03, "lengths_Å": {"H161–Ge11": 5.04, "H162–Cl159": 3.47, "H161–H162": 0.74, "Ge11–Cl159": 2.15}, "stiff_vibrations_per_cm": [4421], "bonded_neighbours_Å": {"Ge11": "Cl159 2.15, Ge23 2.45, Ge27 2.45, Ge12 2.52", "Cl159": "Ge11 2.15", "H161": "H162 0.74", "H162": "H161 0.74"}, "loewdin_charges_e": {"Ge11": 0.32, "Cl159": -0.19, "H161": 0.04, "H162": 0.04, "mean of all atoms": 0.03}, "gap_eV": {"r²SCAN+rVV10": 1.75, "HSE06-D3(BJ)": 2.15}, "dipole_e_Å": -2.05}, {"state": "the saddle", "is": "a saddle", "energy_eV": 1.66, "lengths_Å": {"H161–Ge11": 1.85, "H162–Cl159": 1.88, "H161–H162": 0.85, "Ge11–Cl159": 2.82}, "angles_deg": {"H162–H161–Ge11": 86, "Cl159–Ge11–H161": 67, "H161–H162–Cl159": 162, "Ge11–Cl159–H162": 45}, "imaginary_wavenumber_per_cm": 587, "stiff_vibrations_per_cm": [2725], "bonded_neighbours_Å": {"Ge11": "H161 1.85, Ge23 2.42, Ge27 2.42, Ge12 2.52", "Cl159": "none", "H161": "H162 0.85, Ge11 1.85", "H162": "H161 0.85"}, "loewdin_charges_e": {"Ge11": 0.31, "Cl159": -0.47, "H161": 0.06, "H162": 0.19, "mean of all atoms": 0.03}, "gap_eV": {"r²SCAN+rVV10": 1.72, "HSE06-D3(BJ)": 2.13}, "dipole_e_Å": -1.97}, {"state": "the path's end", "is": "a minimum", "energy_eV": 0.42, "lengths_Å": {"H161–Ge11": 1.52, "H162–Cl159": 1.31, "H161–H162": 3.36, "Ge11–Cl159": 3.63}, "stiff_vibrations_per_cm": [2130, 2524], "bonded_neighbours_Å": {"Ge11": "H161 1.52, Ge23 2.44, Ge27 2.44, Ge12 2.49", "Cl159": "H162 1.31", "H161": "Ge11 1.52", "H162": "Cl159 1.31"}, "loewdin_charges_e": {"Ge11": 0.13, "Cl159": -0.2, "H161": 0.03, "H162": 0.23, "mean of all atoms": 0.03}, "gap_eV": {"r²SCAN+rVV10": 1.75, "HSE06-D3(BJ)": 2.15}, "dipole_e_Å": -1.93}, {"state": "the surface after the step", "is": "a minimum", "lengths_Å": {"H161–Ge11": 1.53}, "stiff_vibrations_per_cm": [2105], "bonded_neighbours_Å": {"Ge11": "H161 1.53, Ge23 2.44, Ge27 2.44, Ge12 2.50", "H161": "Ge11 1.53"}, "loewdin_charges_e": {"Ge11": 0.12, "H161": 0.03, "mean of all atoms": 0.03}, "gap_eV": {"r²SCAN+rVV10": 1.75, "HSE06-D3(BJ)": 2.15}, "band_edges_from_the_vacuum_eV": {"r²SCAN+rVV10": {"highest_filled": -6.54, "lowest_empty": -4.8}, "HSE06-D3(BJ)": {"highest_filled": -6.8, "lowest_empty": -4.65}}, "dipole_e_Å": -1.96}, {"state": "the leaving gas", "is": "a molecule of HCl", "lengths_Å": {"H162–Cl159": 1.28}, "stiff_vibrations_per_cm": [2970], "bonded_neighbours_Å": {"Cl159": "H162 1.28", "H162": "Cl159 1.28"}, "loewdin_charges_e": {"Cl159": -0.19, "H162": 0.28, "mean of all atoms": 0.05}, "homo_lumo_gap_eV": {"r²SCAN+rVV10": 7.77, "HSE06-D3(BJ)": 8.29}}]}, "structures": {"about": "Positions in Å of the reacting groups and the atoms that hold them, with the vacuum along +z. The slab is periodic in its plane, so two bonded atoms may be printed a cell apart. The minima and saddles are r²SCAN+rVV10's.", "the path's start": "Ge11 8.74 8.00 15.34; Ge12 11.26 8.00 15.33; Ge23 8.09 6.00 14.08; Ge27 8.09 10.00 14.08; Cl159 8.00 8.00 17.36; H161 10.38 6.03 19.68; H162 9.64 6.00 19.67", "the saddle": "Ge11 8.80 8.00 15.12; Ge12 11.32 8.00 15.30; Ge23 8.10 5.95 14.03; Ge27 8.10 10.05 14.03; Cl159 6.13 8.00 16.00; H161 8.66 7.99 16.96; H162 7.82 8.00 16.83", "the path's end": "Ge11 8.78 8.03 15.40; Ge12 11.27 8.01 15.31; Ge23 8.12 6.03 14.16; Ge27 8.12 9.97 14.08; Cl159 6.14 6.16 17.06; H161 8.33 8.10 16.85; H162 5.19 7.01 17.30"}, "run_times": ["relaxations with the learned potential PET-MAD and D3(BJ) (160 atoms): 22 s on 8 vCPUs (AMD EPYC).", "search for the step's paths with the learned potential PET-MAD and D3(BJ) (162 atoms): 2,172 s on 16 vCPUs (AMD EPYC).", "r²SCAN+rVV10 relaxation in our DFT code, with the learned potential PET-MAD choosing the steps, 3 runs (160 to 162 atoms): 168 to 261 s each on 16 vCPUs (AMD EPYC).", "r²SCAN+rVV10 single point in our DFT code, with a search for lower electronic states, 6 runs (160 to 162 atoms): 325 to 449 s each on 16 vCPUs (AMD EPYC).", "r²SCAN+rVV10 relaxation of a molecule in our DFT code, with the learned potential PET-MAD choosing the steps, 2 runs (2 atoms): 15 to 22 s each on 8 vCPUs (AMD EPYC, Intel Xeon).", "r²SCAN+rVV10 single point of a molecule in our DFT code, with a search for lower electronic states, 2 runs (2 atoms): 18 to 21 s each on 8 vCPUs (AMD EPYC, Intel Xeon).", "r²SCAN+rVV10 search for saddles and their ends in our DFT code, with the learned potential PET-MAD choosing the steps (162 atoms): 2,328 s on 16 vCPUs (AMD EPYC).", "rev-vdW-DF2 single point of a molecule in our DFT code, with a search for lower electronic states, 2 runs (2 atoms): 9 to 17 s each on 8 vCPUs (AMD EPYC).", "RPBE single point of a molecule in our DFT code, with a search for lower electronic states, 2 runs (2 atoms): 6 to 15 s each on 8 vCPUs (AMD EPYC, Intel Xeon).", "HSE06-D3(BJ) single point of a molecule in our DFT code, with a search for lower electronic states, 2 runs (2 atoms): 9 to 17 s each on 8 vCPUs (AMD EPYC).", "ωB97M-V single point of a molecule in our DFT code, with a search for lower electronic states, 2 runs (2 atoms): 22 to 46 s each on 8 vCPUs (AMD EPYC).", "rev-vdW-DF2 single point in our DFT code, with a search for lower electronic states (160 atoms): 282 s on 16 vCPUs (AMD EPYC).", "RPBE single point in our DFT code, with a search for lower electronic states (160 atoms): 252 s on 16 vCPUs (AMD EPYC).", "HSE06-D3(BJ) single point in our DFT code, with a search for lower electronic states (160 atoms): 41 s on one H200.", "ωB97M-V single point in our DFT code, with a search for lower electronic states (160 atoms): 140 s on one H200.", "rev-vdW-DF2 single points on 4 structures in our DFT code, with a search for lower electronic states (162 atoms): 1,156 s on 16 vCPUs (AMD EPYC).", "RPBE single points on 4 structures in our DFT code, with a search for lower electronic states (162 atoms): 1,010 s on 16 vCPUs (AMD EPYC).", "HSE06-D3(BJ) single points on 4 structures in our DFT code, with a search for lower electronic states (162 atoms): 167 s on one H200.", "ωB97M-V single points on 4 structures in our DFT code, with a search for lower electronic states (162 atoms): 521 s on one H200.", "r²SCAN+rVV10 force constants by finite differences in our DFT code, 5 runs (160 to 162 atoms): 1,117 to 1,975 s each on 16 vCPUs (AMD EPYC).", "r²SCAN+rVV10 force constants by finite differences in our DFT code, 2 runs (2 atoms): 22 to 60 s each on 8 vCPUs (AMD EPYC, Intel Xeon).", "single points of a molecule or a capped cluster in HSE06-D3(BJ), ωB97M-V, r²SCAN+rVV10, in a triple-zeta basis, in our DFT code, 7 runs (2 to 16 atoms): 5 to 27 s each on 8 vCPUs (AMD EPYC, Intel Xeon).", "CCSD(T) of a molecule or a capped cluster in a triple-zeta basis, with MP2 in a quadruple-zeta one, in our DFT code, 5 runs (14 to 16 atoms): 57 to 109 s each on 16 vCPUs (AMD EPYC, Intel Xeon).", "CCSD(T) of a molecule or a capped cluster in a triple-zeta basis, with MP2 in a quadruple-zeta one, in our DFT code, 2 runs (2 atoms): 5 to 7 s each on 8 vCPUs (AMD EPYC)."]}